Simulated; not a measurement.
{"formula": "K2Te", "space_group": "Fm-3m", "property": "relaxed structure and ground state", "method": {"name": "r²SCAN+D3", "program": "dft", "in_general": "The crystal is relaxed with density functional theory in a plane-wave PAW code, using r²SCAN+D3, with spin. That is r²SCAN, a meta-GGA functional, with the D3(BJ) correction for dispersion forces. DFT starts from a learned potential's guess (PET-MAD or PET-OMat) where that lies near the starting structure, and from the starting structure too where the guess goes far. A few collinear magnetic orders are tried wherever a moment survives, and the relaxation keeps the starting symmetry unless such an order lowers it. All this is at 0 K, for perfectly ordered crystals, without zero-point energy, spin–orbit coupling or a Hubbard U. D3 adds an attraction between pairs of atoms, whose strength goes by their elements and their numbers of neighbours. It is used with Becke–Johnson damping and without its three-body term. D4 has one, but its pair terms differ too, since they depend on charges and have other fitted numbers. In the binding between layers, chains or molecules, that difference outweighed the triples in about half of 38 crystals that we compared. For some elements the pairs' strength can change abruptly with the number of neighbours, which put steps of up to 75 meV per atom in the energies of their measured crystals as we scaled the cells. Such steps turned up with Cr, Mn, Fe, Co, Ni, Ge, Mo, Tc, Ru, Pd, In, Sn, W, Re, Tl and Pb, though seldom with some of them.", "caveats": ["Spin–orbit coupling, which is left out, may narrow this gap. In our tests on 257 tellurides, pooled over methods from PBE and r²SCAN to hybrids and G₀W₀, it took 0.2 eV off the gap in the median, and up to 0.6."]}, "structure": {"cell": {"a": 8.109}, "sites": [["K", "8c", 0.25, 0.25, 0.25], ["Te", "4a", 0, 0, 0]], "relaxed_in": "r²SCAN+D3", "starting_structure": "a measured one from the Crystallography Open Database", "before_relaxation": {"space_group": "Fm-3m", "cell": {"a": 8.152}, "sites": [["K", "8c", 0.25, 0.25, 0.25], ["Te", "4a", 0, 0, 0]]}}, "values": {"volume_Å3_per_atom": 44.43, "density_g_per_cm3": 2.56, "formation_energy_eV_per_atom": -1.232, "band_gap_eV": 2.65, "least_direct_gap_eV": 2.72, "magnetic_order": "none"}, "measured": ["Measured at an unlisted temperature: a = 8.152 Å (Zintl et al., Zeitschrift für Elektrochemie und angewandte physikalische Chemie 40, 588, 1934; COD 1011377). Cells that old were often given in kX units, and so may be 0.2% too short. The relaxed volume is 1.6% smaller."], "notes_on_the_results": {"notes": ["Relaxed K₂Te: space group Fm-3m, 3 atoms in the primitive cell, 44.43 Å³ per atom, 2.56 g/cm³", "Neighbours: K has 4 Te at 3.51 Å [KTe₄ tetrahedron]. Te has 8 K at 3.51 Å [TeK₈ cube].", "Formation energy: −1.232 eV per atom, from bcc K (space group Im-3m) and trigonal Te (space group P3_121).", "Magnetism: no moments survive from a start with parallel spins.", "Band gap (r²SCAN+D3): 2.65 eV, indirect, from L to Γ. The least direct gap is 2.72 eV, at Γ. Spin–orbit coupling, which is left out, may narrow this gap. In our tests on 257 tellurides, pooled over methods from PBE and r²SCAN to hybrids and G₀W₀, it took 0.2 eV off the gap in the median, and up to 0.6."]}, "run_times": {"this_calculation": ["r²SCAN+D3 single point (3 atoms, 4×4×4 k-mesh, spin-polarised): 4 s on 4 vCPUs (AMD EPYC).", "r²SCAN+D3 relaxation, 2 runs (3 atoms): 3 s (4×4×4 k-mesh, 4 steps) and 3 s (7×7×7 k-mesh, 2 steps) on 4 vCPUs (AMD EPYC).", "r²SCAN+D3 single point with band energies, 2 runs (3 atoms, 4×4×4 k-mesh): 3 s (bands at 33 k-points) and 3 s (bands at 12 k-points) on 4 vCPUs (AMD EPYC).", "s-dftd3, D3 dispersion energies at several volumes (3 atoms): 2 s on 4 vCPUs (AMD EPYC).", "Together these used 72 vCPU-seconds."]}}